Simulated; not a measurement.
{"formula": "Tl6SeS2", "space_group": "C2/m", "property": "band gap", "method": {"name": "HSE06, without phonons or spin–orbit coupling, but for the values that name the coupling", "program": "dft", "known_error": "In our tests HSE06 closed several narrow gaps, of up to 0.3 eV, and an optical one of 0.75 eV. A zero can also be false where the real crystal has a lower symmetry."}, "notes": ["The calculation keeps the crystal's symmetry, so it could miss a gap that needs orbitals or charges to order, or atoms to pair."], "caution": "The crystal's structure or ground state is in some doubt; see the notes after the results.", "values": {"band_gap_eV": 0.0, "band_gap_with_spin_orbit_eV": 0.0}, "structure": {"cell": {"a": 17.205, "b": 4.117, "c": 7.881, "beta": 99.58}, "sites": [["Tl", "4i", 0.1683, 0, 0.6182], ["Tl", "4i", 0.176, 0, 0.1022], ["Tl", "4i", 0.49, 0, 0.2711], ["Se", "2a", 0, 0, 0], ["S", "4i", 0.3401, 0, 0.6426]], "relaxed_in": "r²SCAN+rVV10", "starting_structure": "a calculated one from the Alexandria database"}, "ground_state": {"method": "r²SCAN+rVV10", "program": "dft", "energy_above_hull_meV_per_atom": 16, "band_gap_eV": 0.0, "band_gap_with_spin_orbit_eV": 0.0, "magnetic_order": "none"}, "notes_on_the_results": {"notes": ["The bands touch, cross or nearly do, so any gap is under 0.05 eV.", "The band edges aren't followed once the gap has closed, so how far the bands overlap or have crossed is unknown.", "When HSE06 is made self-consistent with spin–orbit coupling, any gap is still under 0.05 eV.", "The remaining notes are on the crystal's structure and ground state.", "The ground state's bands, in r²SCAN+rVV10, touch or overlap only slightly, and that functional can close a real gap."]}, "run_times": {"this_property": ["HSE06 single point with band energies (9 atoms, 80 k-points, bands at 1 k-point): 44 s on 16 vCPUs (Intel Xeon).", "HSE06+SOC single point (9 atoms, 80 k-points): 5.8 min on 16 vCPUs (Intel Xeon).", "Together these used 1.7 vCPU-hours."]}}